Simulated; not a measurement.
{"formula": "Ag6MoF12", "space_group": "R-3", "property": "relaxed structure and formation energy", "method": {"name": "r²SCAN", "program": "dft", "known_error": "On oxides and halides in our tests, it missed measured formation enthalpies by 0.07 eV per atom and volumes by 1% on average. Its competing phases and elements may have used any of our builds. Put on one zero, their energies agreed within 0.13 meV per atom in nine of ten, but about one magnetic run in fifty ended in another state."}, "notes": ["A learned potential took the relaxation's first steps, and DFT finished it. No distortion of lower symmetry was looked for, except any that an order of spins or orbitals brings, so the crystal may be unstable against one.", "The hull is built from a list of measured and predicted phases of these elements, in the same method. Most of those were relaxed by a learned potential and then loosely by DFT, which in a few left the potential's cell as it was.", "In our tests the cohesive energies of 22 transition metals missed by 0.4 eV per atom on average, and a compound carries its elements' errors in proportion.", "The states at the Fermi level are averaged over about 0.1 eV.", "A label such as F1 counts that element's sites, in the structure's order.", "The formation energy is relative to fcc Ag, bcc Mo and F₂ molecules.", "Our list of phases has no other structure of this formula, so none was compared.", "Without a U, r²SCAN can turn an insulating oxide or halide with moments into a metal.", "r²SCAN can give a metal moments that are too large, or that the real one lacks, and can choose the wrong order."], "caution": "Some of these results are doubtful; see the notes after them.", "structure": {"cell": {"a": 10.235, "c": 9.829}, "sites": [["Ag", "18f", 0.0296, 0.242, 0.6408], ["Mo", "3a", 0, 0, 0], ["F", "18f", 0.0133, 0.2265, 0.3911], ["F", "18f", 0.0536, 0.1744, 0.8942]], "relaxed_in": "r²SCAN", "before_relaxation": {"source": "a calculated one from the Alexandria database", "space_group": "R-3", "cell": {"a": 10.458, "c": 10.155}, "sites": [["Ag", "18f", 0.0278, 0.2392, 0.6389], ["Mo", "3a", 0, 0, 0], ["F", "18f", 0.0126, 0.2271, 0.3908], ["F", "18f", 0.0434, 0.1713, 0.8948]]}}, "values": {"formation_energy_eV_per_atom": -1.661, "energy_above_hull_meV_per_atom": 61, "cohesive_energy_eV_per_atom": 3.42, "band_gap_eV": 0.0, "states_at_fermi_level_per_eV_per_atom": 0.39, "unenhanced_sommerfeld_coefficient_mJ_per_K2_per_mol_of_atoms": 0.91, "density_g_per_cm3": 5.42, "volume_Å3_per_atom": 15.65, "magnetic_order": "ferrimagnetic", "kind_of_order_is_decided_in_this_method": false, "net_moment_μB_per_formula_unit": 0.0, "dimensions_of_bonding": 3, "is_polar": false, "nearest_neighbours_Å": {"Mo–F": 1.89, "Ag–F": 2.2}, "neighbours": {"Ag": "7 F at 2.20 to 2.87 Å", "Mo": "6 F at 1.89 Å [MoF₆ octahedron]", "F1": "4 Ag at 2.20 to 2.46 Å", "F2": "1 Mo at 1.89 Å and 3 Ag (1 at 2.63, 1 at 2.81 and 1 at 2.87 Å)"}, "shortest_distances_of_other_pairs_Å": {"Ag–Ag": 3.55, "Ag–Mo": 3.89}, "lowest_mixture_of_other_formulas": [{"formula": "AgF", "space_group": "P6_3/mmc", "share_of_atoms": 0.632, "formation_energy_eV_per_atom": -1.159, "structure_is_from": "our own calculations"}, {"formula": "MoF6", "space_group": "Pnma", "share_of_atoms": 0.368, "formation_energy_eV_per_atom": -2.687, "structure_is_from": "the Materials Project"}], "energy_above_that_mixture_meV_per_atom": 61}, "notes_on_the_results": {"notes": ["Through its 7 F, Ag shares edges with 8 Ag and 1 Mo, and corners with 2 Ag and 1 Mo. Through its 6 F, Mo shares edges with 6 Ag, and corners with 6 Ag.", "The AgF in the mixture lies 20 meV per atom below a measured form, which is in space group Fm-3m (COD 9008598).", "The magnetic order is undecided, since the lowest states are too close to rank with confidence."]}, "run_times": {"relaxation_and_ground_state": ["The learned potential PET-MAD, first guess at the structure, which DFT may not use (19 atoms): 11 s on 4 vCPUs (AMD EPYC).", "r²SCAN single point, 2 runs (19 atoms): 16 s (100 k-points, light settings) and 33 s (54 k-points, spin-polarised) on 4 vCPUs (AMD EPYC).", "r²SCAN single point, 17 runs (spin-polarised, light settings): from 10 s (19 atoms, 81 k-points) to 4.8 min (76 atoms, 32 k-points) on 16 vCPUs, summing to 13 min.", "r²SCAN relaxation, 9 runs: from 20 s (19 atoms, 8×8×8 k-mesh, 2 steps) to 12 min (76 atoms, 36 k-points, spin-polarised, 9 steps) on 16 vCPUs (AMD EPYC), summing to 33 min.", "r²SCAN single point with band energies, 2 runs (19 atoms, 8×8×8 k-mesh, spin-polarised): 41 s (bands at 12 k-points) and 64 s (bands at 138 k-points) on 16 vCPUs (AMD EPYC).", "Together these used 13 vCPU-hours."]}}